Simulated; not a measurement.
{"formula": "CaWO4", "space_group": "I4_1/a", "property": "the volume at which its energy is least, and the bulk modulus", "method": {"name": "AFQMC on the volume, starting from the crystal as relaxed in r²SCAN", "program": "Our DFT code; VASP 6.6.1", "by_quantity": ["volume: AFQMC; in a supercell of 12 atoms, carried to the infinite crystal by the RPA"], "in_general": "Auxiliary-field quantum Monte Carlo (AFQMC), without a constraint, in a supercell of up to 168 electrons, carried to the infinite crystal by Hartree–Fock and the random-phase approximation (RPA). It takes three volumes, without vibrations. For twelve simple crystals its volumes lay 0.9% above the measurements in Goldzak et al. (2022) on average, and r²SCAN's 1.2%. Its bulk moduli missed by 2% (at most 8%), and r²SCAN's by 3%. Our DFT code does the random walk, with harder atomic datasets than a ground state's, at their own cutoff. VASP gives Hartree–Fock and the RPA. Our own scripts choose the supercells, extrapolate in the basis and the k-mesh, and add the parts.", "caveats": ["Our DFT code calculated the energy by auxiliary-field quantum Monte Carlo (AFQMC) at 11.75, 12.98 and 14.35 Å³ per atom, in a supercell of 12 atoms at one k-point, with a basis made from PBEsol's orbitals. VASP carried it to the infinite crystal by the random-phase approximation (RPA) on Hartree–Fock orbitals. The cell's shape changes as it does under a slight pressure in r²SCAN. At each volume, r²SCAN relaxed the atoms.", "The errors are judged from the walk's noise, and from our tests on other crystals against measurements and in larger supercells."]}, "notes": ["Our DFT code calculated the energy by auxiliary-field quantum Monte Carlo (AFQMC) at 11.75, 12.98 and 14.35 Å³ per atom, in a supercell of 12 atoms at one k-point, with a basis made from PBEsol's orbitals. VASP carried it to the infinite crystal by the random-phase approximation (RPA) on Hartree–Fock orbitals. The cell's shape changes as it does under a slight pressure in r²SCAN. At each volume, r²SCAN relaxed the atoms.", "The errors are judged from the walk's noise, and from our tests on other crystals against measurements and in larger supercells. The curve's shape is r²SCAN's: the volume takes only its slope from AFQMC, and the bulk modulus its curvature too."], "caution": "Some of these results are doubtful; see the notes after them.", "structure": {"origin_choice": 2, "cell": {"a": 5.241, "c": 11.345}, "sites": [["Ca", "4a", 0, 0.25, 0.125], ["W", "4b", 0, 0.25, 0.625], ["O", "16f", 0.1539, 0.0086, 0.7109]], "relaxed_in": "r²SCAN", "starting_structure": "a measured one from the Crystallography Open Database"}, "values": {"volume_by_AFQMC_in_Å³_per_atom": 12.94, "correction_by_AFQMC_to_the_volume_in_%": -0.3, "bulk_modulus_by_AFQMC_in_GPa": null}, "notes_on_the_results": {"notes": ["Volume by AFQMC: 12.94 ± 0.45 Å³ per atom, with the atoms at rest, which is 0.3% smaller than r²SCAN's 12.98. The difference is no more than the error, so it doesn't settle which volume is the larger.", "Bulk modulus by AFQMC: no value, since its error is over 15%. The three energies give 80 ± 13 GPa, which is too unsure to count as a value.", "From the smallest volume to the largest, AFQMC's energy changes by −2 meV per atom, and r²SCAN's by −7. Of AFQMC's, Hartree–Fock gives −70, the RPA's correlation 74 and the walk −7.", "Found in the same way, and set against r²SCAN's, the volume with Hartree–Fock alone is about 5% larger, and with the RPA on Hartree–Fock orbitals it is about 1% smaller.", "VASP's atomic dataset for W has the 4f shell in the core. In our tests of the RPA that made two programs' exact exchange differ more than usual, and the errors allow for it.", "No volume for a crystal with W was among our tests of AFQMC, so the error may be larger."], "on_the_method": {"caveats": ["No volume for a crystal with W was among our tests of AFQMC, so the error may be larger.", "VASP's atomic dataset for W has the 4f shell in the core. In our tests of the RPA that made two programs' exact exchange differ more than usual, and the errors allow for it."], "uncertainty_of_the_calculation": {"volume": "0.45 Å³ per atom"}}}, "run_times": {"this_calculation": ["Our DFT code, PBEsol ground state (12 atoms, 3×3×3 k-mesh): 5 s on 4 vCPUs (Intel Xeon).", "Our DFT code, r²SCAN relaxation in a fixed cell, 5 runs (12 atoms, 245 k-points): from 14 s (4 steps) to 54 s (5 steps) on 16 vCPUs (Intel Xeon), summing to 2.2 min.", "Our DFT code, free-projection AFQMC energy with its PBEsol orbitals, 3 runs (12 atoms, 1 k-point, 76 correlated electrons, 247 orbitals): from 9.8 min (statistical error of 1.7 meV per atom) to 30 min (statistical error of 1.6 meV per atom) on 32 vCPUs, summing to 53 min."]}}